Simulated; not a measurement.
{"formula": "CaMoO4", "space_group": "I4_1/a", "property": "point defect", "of": {"defect": "Mo vacancy"}, "method": {"name": "r²SCAN supercell at one k-point, searched from several starting structures in PBEsol, corrected for its size, and set against HSE06's band edges", "program": "VASP 6.6.1, with our DFT code for the band edges and the permittivity, and pydefect 0.10.1 for the correction", "known_error": "This sort of defect wasn't checked systematically, but donors' levels deeper than 0.1 eV were 0.4 eV from measured ones on average, and anion vacancies' 0.6 eV; formation energies were 0.5 eV off for Schottky and Frenkel pairs, nearly all in halides, and a like calculation of neutral oxygen vacancies was 0.8 eV off."}, "notes": ["Charges from +2 to −6 were calculated, in a supercell of 60 atoms whose images lie 10.0 Å apart. There, at one mean-value k-point, away from Γ, VASP relaxed 60 defect structures with PBEsol, and then, with r²SCAN, the best at each charge that the defect held. A relaxation stops, often at its first step in the second functional, once it is predicted to gain under 4 meV more in the first or 8 meV in the second, and that gain is counted. One that runs out of steps may have up to 50 meV left. The size correction (after Kumagai and Oba) uses a static permittivity of 9.5 to 11.6 by axis.", "Each charge's spin was chosen at a k-point that splits degenerate levels, and in PBEsol unless another came close there, so a higher one may be the true one. Only the nearest neighbours are listed, so longer bonds may be left out.", "The remaining notes are on the crystal's structure and ground state.", "In a wide-gap oxide of Ti, V, Nb, Ta, Mo or W, the gap in r²SCAN is typically 0 to 15% below the measured edge of absorption, by our tests."], "caution": "Some of these results are doubtful; see the notes after them.", "values": {"stable_charges": null, "transition_levels": null, "formation_energy_with_fermi_level_at_valence_band_top_eV": null, "formation_energy_with_fermi_level_in_mid_gap_eV": null}, "structure": {"origin_choice": 2, "cell": {"a": 5.226, "c": 11.382}, "sites": [["Ca", "4a", 0, 0.25, 0.125], ["Mo", "4b", 0, 0.25, 0.625], ["O", "16f", 0.1505, 0.0075, 0.7098]], "relaxed_in": "r²SCAN", "starting_structure": "a measured one from the Crystallography Open Database"}, "ground_state": {"method": "r²SCAN", "program": "our DFT code", "energy_above_hull_meV_per_atom": 0, "magnetic_order": "none"}, "notes_on_the_results": {"notes": ["The band edges are HSE06's, by our DFT code, 4.9 eV apart. Aligned by the mean electrostatic potential, HSE06's valence-band top lies 0.70 eV below r²SCAN's, and its conduction-band bottom 0.38 eV above r²SCAN's, whose gap is 3.80 eV with the supercell's settings. Unless it is said below, a deep level stays put while those edges move, so its depth changes by that edge's shift.", "The defect's levels aren't settled, since at a charge of 0 a run didn't finish or didn't settle.", "The study goes on without counting those runs of the defect, so none of the numbers below is settled. As the Fermi level rises through the gap, the defect's charge goes from +2 to +1, then −1, then −3, then −6. (+2/+1) lies 1.32 eV above the valence-band top and 3.56 eV below the conduction-band bottom. (+1/−1) lies 2.80 eV above the valence-band top and 2.08 eV below the conduction-band bottom. It takes more than one electron at once, but there the charge 0 lies 0.09 eV higher, so near that a negative U isn't shown. (−1/−3) lies 3.46 eV above the valence-band top and 1.42 eV below the conduction-band bottom. It takes more than one electron at once, but there the charge −2 lies 0.08 eV higher, so near that a negative U isn't shown. (−3/−6) lies 3.80 eV above the valence-band top and 1.08 eV below the conduction-band bottom. It takes more than one electron at once (negative U), and there the charge −4 lies 0.21 eV higher and −5 lies 0.23 eV higher.", "At a charge of −6, its 4 nearest O (at first 1.78 Å away) move about 0.55 Å outwards. At a charge of −3, with one unpaired electron and 93% of the atoms' spin on two O, one O atom nearby moves 1.3 Å, and then has 1 O at 1.33 Å, while 2 other O atoms move 0.7 Å away from the site. At a charge of −1, with one unpaired electron and 91% of the atoms' spin on three O, one O atom nearby moves 2.0 Å, into the empty site, and then has 2 O at 1.36 Å. At a charge of +1, with one unpaired electron and 98% of the atoms' spin on four O, one O atom nearby moves 2.2 Å, into the empty site, and then has 1 O at 1.29 Å, while one other O atom moves 1.6 Å towards the site, and 4 atoms have between them formed 2 O–O bonds of 1.29 Å. At a charge of +2, with two unpaired electrons and 93% of the atoms' spin on four O, one O atom nearby moves 2.5 Å, into the empty site, and then has 1 O at 1.23 Å, while 2 other O atoms move 2.1 to 2.4 Å, and 4 atoms have between them formed 2 O–O bonds of 1.23 Å.", "Formation energy, not settled: 5.49 eV with the Fermi level in mid-gap (1.73 eV at the valence-band top and −2.30 eV at the conduction-band bottom), under the conditions of growth that favour the defect most, with a chemical potential, counted from the element at 0 K, of −6.79 eV for Mo, in equilibrium with O₂ gas at 1000 K and 1 bar and solid Ca₃MoO₆ from Alexandria. Under the conditions that favour it least, it costs 6.72 eV more. Where the energy is below zero, the defect would form until it had moved the Fermi level.", "At a charge of −1 the defect can capture a hole from the valence-band top, which frees 2.72 eV. Its luminescence isn't settled, since its levels aren't, so these numbers are only for information. The atoms then rearrange, by 11.0 amu^½ Å in mass-weighted distance, and give 1.56 eV to phonons, so the emission peaks at 1.16 eV. Of that relaxation, 0.34 eV is the correction for the cell's size, mostly for the ions' polarisation beyond it. The motion and its forces are only those within the cell. An atom moves by 1.5 Å or more, so that distance is too long if a like site lies nearer. By the forces that set off that motion, the phonons' mean energy is 35 meV, and so the Huang–Rhys factor is 45. That makes the band 0.55 eV wide at half its height in the cold, and 0.72 eV at 300 K. The two states' parabolas cross 0.21 eV up, which is the classical barrier to capture without light. Any error in HSE06's gap passes into these energies. This capture is at the level (0/−1), 2.72 eV above the valence-band top and 2.17 eV below the conduction-band bottom. That isn't among the levels above, since the state at a charge of 0 misses being stable by 0.09 eV where it comes nearest. In that state, one O atom nearby moves 1.6 Å, into the empty site, and then has 2 O at 1.44 Å, while one other O atom moves 1.5 Å towards the site, and 4 atoms have between them formed 3 O–O bonds of 1.43 to 1.47 Å.", "At a charge of 0 and −4 at least one starting structure didn't settle, or rearranged the whole cell, and is left out. At a charge of −4 or above, the vacancy's holes can bond the anions around it in many ways. So further starting structures brought those anions together, or moved one towards the empty site. The most promising new structures, if any, were also relaxed in r²SCAN, and count where it finds them clearly lower. A still lower one isn't ruled out. At a charge of −6 the correction for the cell's size is 7.1 eV. It takes the charge as a point, and hasn't been tested here at so high a charge, so what rests on that state is less sure than usual.", "The remaining notes are on the crystal's structure and ground state.", "Learned potentials relaxed some other structures of this formula and put them higher, and DFT didn't calculate them, so one may still be lower."]}, "run_times": {"this_property": ["Our DFT code, r²SCAN single point (12 atoms, 75 k-points): 8 s on 4 vCPUs (AMD EPYC).", "Our DFT code, HSE06 single point with band energies (12 atoms, 32 k-points, bands at 2 k-points): 21 s on 16 vCPUs (AMD EPYC).", "Our DFT code, r²SCAN single point with band energies (12 atoms, 128 k-points, bands at 4 k-points): 6 s on 4 vCPUs (AMD EPYC).", "Our DFT code, r²SCAN DFPT Γ-point phonons, permittivity and Born charges with their ground state (12 atoms, 75 k-points, further k-points of its own for the field's response): 16 s on 16 vCPUs (AMD EPYC).", "pydefect, finite-size charge corrections, 66 runs: 2 to 3 s each on 4 vCPUs, summing to 2.3 min.", "Its runs, timed or not, include those on the perfect crystal, and any on an element, but not those behind its hull of competing phases."]}}